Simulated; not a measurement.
{"property": "formation energy and charge levels of a defect in a 2D semiconductor or insulator", "host": "monolayer PtS₂ (1T)", "formula": "PtS2", "defect": "an adatom of P", "symbol": "P_ad", "series": ["Adatoms on monolayer PtS₂, with what is put in changing", "Monolayers with P as an adatom, with the host changing"], "method": "Plane-wave PAW DFT in our DFT code, on a free-standing monolayer that repeats only in its plane, with no symmetry and no vibrations. r²SCAN+rVV10 made 126 rough relaxations in a cell of 36 sites at one k-point, from different sites, remade bonds, random moves and net spins, and from the lowest neutral shapes among 120 relaxations in a learned potential. The search had no starts from the learned potential PET-MAD. In 3,051 other cases its starts gave a neutral form over 0.1 eV (4% of a typical gap) below the other first starts' in 1.0%, and such a form of another defect in 2.4%. That test covered only neutral states. r²SCAN+rVV10 relaxed the lowest few at each charge in the main cell of 75 sites at Γ, and HSE06, which has no dispersion here, relaxed the lowest few of those, and each charge's shape at the next. r²SCAN+rVV10 also tried HSE06's lowest. rev-vdW-DF2 relaxed only r²SCAN+rVV10's lowest, or failing that HSE06's. Each of these three functionals has its own lattice, which is held. Forces were brought under 0.025 eV/Å. The charges from −2 to +2 were tried. The screened hybrid is a single point on HSE06's structure. It is r²SCAN with a share of exact exchange that follows the sheet's calculated screening, from 7% at short range to 100% at long range. Spin–orbit coupling is only in the values that name it, which are single points with any moment along the normal. Each listed charge's lowest state in the main cell was tested by our DFT code's search for lower electronic states. A charged cell is corrected to a lone defect by our own form of the dielectric-slab correction (after Komsa and others, Phys. Rev. X 4, 031044), with r²SCAN+rVV10's static polarisabilities and the far atoms' potentials.", "lab_check_and_known_error": "This kind missed its lab check for levels, sites and ionisation energies, and passed it for the type of doping. The levels were measured by tunnelling in Mo and W dichalcogenides on substrates, while these sheets are free, and are themselves uncertain by 0.1 to 0.35 eV. With spin–orbit shifts added, HSE06's one-electron levels missed 21 measured depths by 0.30 eV on average (14% of the gap, against a mark of 10%), mostly by being shallower, and ordered 87% of clearly different pairs rightly. Its charge transition levels missed 12 by 0.29 eV (15%), the screened hybrid's by 0.27 (14%), and both ordered only 55% rightly. HSE06 had the measured type of doping in 24 of 26 cases, and the site, shape or spin in 10 of 14, some of them measured on thicker crystals, and two hosts' ionisation energies missed by 3% on average. Before doubtful measurements were set aside those were 25 of 29, 10 of 15 and, for three hosts, 6%. No formation energy was checked against a measurement. In r²SCAN+rVV10, and mostly in Mo and W dichalcogenides, a cell about twice as large moved formation energies and levels by 0.02 eV on average (under 1% of the mean energy or gap), though a shallow carrier's can move by 0.2. In that functional VASP repeated 49 formation energies to 0.02 eV on average (0.7% of their mean size), and 99 levels to under 0.01 eV (0.3% of the gap). In 59 cases from across this kind, a search with three times the starts found an HSE06 state that was over 0.1 eV lower (4% of a typical gap) at 10 of 195 charges, by up to 0.85 eV, though at none in a Mo or W dichalcogenide.", "definitions": "A defect counts as named while its guests stay near their sites and no other atom leaves its own by most of a bond. Other defects of the same atoms, such as swaps, weren't searched in full. Charge transition levels are thermodynamic, between the lowest shapes and spins found at each charge, and include the weakly screened energy of charging a sheet in vacuum. Of the band gaps, only the screened hybrid's and G₀W₀'s have that energy too, so a level just beyond another method's edge (a negative depth) can be inside a free sheet's gap. The screened hybrid's depths can be a few tenths of an eV too large, as its gap is mostly wider than G₀W₀'s and lacks spin–orbit coupling. A substrate or a dielectric would narrow the gap, and make donors and acceptors shallower. A carrier spreads over the cell if its mean weight on the outer half of the atoms is over 60% of that on all. A charge that is only such a carrier isn't counted, and a method that doesn't hold a charge has no value for its levels. A defect that is positive at mid-gap acts as a donor, and one that is negative as an acceptor, while a neutral one may still be a deep trap. There two charges are given where a level lies within 0.1 eV, and a neutral defect's spread carrier counts as given up. The screening length is 2π times the in-plane polarisability. One-electron levels are Kohn–Sham eigenvalues above that method's valence band, aligned by the far atoms with no charge correction. They're among the ten bands on either side of the last filled one, less those that spread over the cell. Without spin or spin–orbit coupling each holds two electrons. HSE06's solid reservoirs have r²SCAN+rVV10's cells, which are scaled to its own minimum unless they hold layers, chains or molecules. In a limit that is rich in one of the host's elements, the monolayer sets the other's, and no further compound is considered. A method in which the monolayer is unstable against its elements has no such limits. Heights count from the bent sheet, and nearest atoms are in Å from the defect's middle, with z along the normal. Moments are Hirshfeld's. A small v is a vacancy.", "notes": ["HSE06 suits metals poorly, so its formation energies that rest on metallic Pt are less sure, though the levels don't rest on that. In HSE06, r²SCAN+rVV10 and rev-vdW-DF2 that metal has a cohesion of about 4.9, 6.1 and 5.9 eV an atom.", "In HSE06 and r²SCAN+rVV10 neutral P_ad is metastable, since the same atoms are lower as another defect, which is described at the end. No barrier between them was calculated, and no other neutral value is of that form.", "In HSE06 the level to the charge +2 lies well inside the valence band, and isn't listed.", "At the charge -2, r²SCAN+rVV10 didn't hold a further electron at the defect."], "host_values": {"lattice_constants_Å": {"HSE06": [3.525], "r²SCAN+rVV10": [3.524], "rev-vdW-DF2": [3.551]}, "bonds_in_HSE06_Å": {"Pt–S": [2.38]}, "band_gap_eV": {"HSE06": 2.69, "screened hybrid": 3.16, "r²SCAN+rVV10": 2.06, "rev-vdW-DF2": 1.76, "r²SCAN+rVV10 with spin–orbit coupling": 2.02, "G₀W₀ from r²SCAN, on HSE06's structure": 3.03}, "valence_band_from_the_vacuum_eV": {"HSE06": -7.02, "screened hybrid": -7.26, "r²SCAN+rVV10": -6.68, "rev-vdW-DF2": -6.56, "r²SCAN+rVV10 with spin–orbit coupling": -6.6}, "static_screening_length_in_r²SCAN+rVV10_Å": 37.1, "carriers_trapped_by_the_perfect_sheet": {"about": "In the same cells and methods, the sheet with no defect was searched for a pair of holes or of electrons that traps itself, from joined atoms and broken bonds, and in HSE06 for a single carrier, from a few distortions. A positive depth means that they are lower trapped than in the band, and a negative one that the state is metastable. No barrier to trapping was calculated, and none of this was checked against a measurement.", "states": [{"carriers": "an electron", "structure_in_HSE06": "No bond is made or broken. The largest moment is 0.37 μB, on Pt.", "transition": "(0/-1)", "below_the_conduction_band_eV": {"HSE06": -0.29, "screened hybrid": 0.0}}, {"carriers": "a hole", "structure_in_HSE06": "No bond is made or broken. The largest moment is 0.27 μB, on S.", "transition": "(+1/0)", "above_the_valence_band_eV": {"HSE06": -0.38}}]}, "formation_energy_eV_per_formula_unit": {"HSE06": -1.43, "r²SCAN+rVV10": -1.1, "rev-vdW-DF2": -0.99}}, "formation_energy_when_neutral_eV": {"caution": "Some of these results are doubtful; see the notes after them.", "from black P": {"HSE06": 1.3, "r²SCAN+rVV10": 1.23, "rev-vdW-DF2": 1.16}, "notes_on_the_results": {"caution": ["In HSE06 the neutral adatom has moved one of the sheet's atoms 1.5 Å off its site, so this isn't a plain adatom's value. At the charge 0 the same atoms were 0.7 eV lower as another defect, in HSE06, which isn't counted."]}}, "energy_released_as_the_free_neutral_atom_joins_the_sheet_eV": {"HSE06": 2.04, "r²SCAN+rVV10": 2.32, "rev-vdW-DF2": 2.49}, "charge_with_the_Fermi_level_at_mid_gap": {"HSE06": "0", "screened hybrid": "0", "r²SCAN+rVV10": "0", "rev-vdW-DF2": "0"}, "charges_stable_within_the_gap": {"HSE06": [1, 0, -1], "screened hybrid": [1, 0, -1]}, "charge_transition_levels": [{"transition": "(+1/0)", "caution": "Some of these results are doubtful; see the notes after them.", "from_the_vacuum_eV": {"HSE06": -6.58, "screened hybrid": -6.66, "r²SCAN+rVV10": -6.64, "rev-vdW-DF2": -6.65, "r²SCAN+rVV10 with spin–orbit coupling": -6.66}, "above_the_valence_band_eV": {"HSE06": 0.43, "screened hybrid": 0.6, "r²SCAN+rVV10": 0.04, "rev-vdW-DF2": -0.09, "r²SCAN+rVV10 with spin–orbit coupling": -0.06}, "below_the_conduction_band_eV": {"HSE06": 2.26, "screened hybrid": 2.56, "r²SCAN+rVV10": 2.03, "rev-vdW-DF2": 1.85, "r²SCAN+rVV10 with spin–orbit coupling": 2.08}, "notes_on_the_results": {"caution": ["In HSE06 the neutral adatom has moved one of the sheet's atoms 1.5 Å off its site, so this isn't a plain adatom's value. At the charge +1 the same atoms were 0.4 eV lower as another defect, in HSE06, which isn't counted. At the charge 0 the same atoms were 0.7 eV lower as another defect, in HSE06, which isn't counted."]}}, {"transition": "(0/-1)", "caution": "Some of these results are doubtful; see the notes after them.", "from_the_vacuum_eV": {"HSE06": -5.49, "screened hybrid": -5.49, "r²SCAN+rVV10": -5.47, "rev-vdW-DF2": -5.55, "r²SCAN+rVV10 with spin–orbit coupling": -5.45}, "above_the_valence_band_eV": {"HSE06": 1.53, "screened hybrid": 1.78, "r²SCAN+rVV10": 1.21, "rev-vdW-DF2": 1.01, "r²SCAN+rVV10 with spin–orbit coupling": 1.15}, "below_the_conduction_band_eV": {"HSE06": 1.16, "screened hybrid": 1.38, "r²SCAN+rVV10": 0.85, "rev-vdW-DF2": 0.75, "r²SCAN+rVV10 with spin–orbit coupling": 0.86}, "notes_on_the_results": {"caution": ["In HSE06 the neutral adatom has moved one of the sheet's atoms 1.5 Å off its site, so this isn't a plain adatom's value. At the charge 0 the same atoms were 0.7 eV lower as another defect, in HSE06, which isn't counted."]}}], "agreement_of_the_methods": "HSE06, r²SCAN+rVV10 and rev-vdW-DF2 agree on the sign of the formation energy from the elements, and span 0.14 eV, or 11% of the largest. HSE06, screened hybrid, r²SCAN+rVV10 and rev-vdW-DF2 agree on its charge at mid-gap. From the vacuum, the 4 functionals' (+1/0) levels span 0.08 eV, or 3% of HSE06's gap. From the vacuum, the 4 functionals' (0/-1) levels span 0.08 eV, or 3% of HSE06's gap.", "states": [{"charge": 1, "method": "HSE06", "net_spin_μB": 0, "structure": "One S lies 1.14 Å outwards and 0.82 Å sideways from a site of S, with 1 P at 1.98 Å and 1 Pt at 2.48 Å. From it, that site's other neighbours are 2 Pt at 3.58 and 3.67 Å. One P lies 0.82 Å sideways from a site of S, with 2 S at 1.98 and 2.16 Å and 2 Pt at 2.24 and 2.29 Å. Of the host's atoms, these have drawn apart: Pt–S from 2.38 to 3.31 Å. The sheet bends by 0.2 Å across the cell.", "Bader_charges_e": ["S -0.63", "P +1.07"], "one_electron_levels_in_the_gap_eV": {"HSE06": ["0.06: filled, 75% on S, 21% on Pt", "2.55: empty, 59% on S, 39% on Pt", "2.65: empty, 59% on S, 40% on Pt"], "r²SCAN+rVV10 with spin–orbit coupling": ["1.82 (×2): empty", "1.93 (×2): empty"]}, "charge_correction_eV": 0.81, "nearest_atoms": ["S -0.05 -0.80 2.50", "P 0.05 0.80 1.33", "S -0.97 2.66 1.73", "Pt -1.67 1.08 -0.08", "Pt 0.14 -2.12 0.41", "Pt 1.97 1.13 0.12", "S 1.82 -1.02 -0.87", "S 0.22 2.10 -1.22", "S -1.50 -1.05 -1.01", "S -1.72 -3.19 1.39", "S 2.11 3.18 1.26", "S 1.98 -3.17 1.47", "Pt 0.26 4.06 0.12", "S -3.38 0.06 1.19", "S 3.71 0.07 1.36"], "next_states_found": [{"higher_by_eV": {"HSE06": 0.15}, "net_spin_μB": 0, "structure": "One P lies 0.89 Å beyond the sheet's outer plane of atoms, in a hollow, with 2 S at 2.12 and 2.15 Å and 1 Pt at 2.30 Å. Of the host's atoms, these have drawn apart: Pt–S from 2.38 to 3.07 Å and Pt–S from 2.38 to 3.39 Å. The sheet bends by 0.3 Å across the cell."}, {"higher_by_eV": {"HSE06": 0.46}, "net_spin_μB": 2, "structure": "One S lies 1.15 Å outwards and 1.05 Å sideways from a site of S, with 1 P at 1.95 Å and 1 Pt at 2.44 Å. From it, that site's other neighbours are 2 Pt at 3.64 Å. One P lies 0.34 Å outwards and 0.71 Å sideways from a site of S, with 1 S at 1.95 Å and 2 Pt at 2.36 Å. The sheet bends by 0.2 Å across the cell."}]}, {"charge": 0, "method": "HSE06", "net_spin_μB": 1, "structure": "One S lies 1.12 Å outwards and 1.06 Å sideways from a site of S, with 1 P at 1.97 Å and 1 Pt at 2.41 Å. From it, that site's other neighbours are 2 Pt at 3.65 Å. One P lies 0.18 Å outwards and 0.66 Å sideways from a site of S, with 1 S at 1.97 Å and 2 Pt at 2.29 Å. The sheet bends by 0.2 Å across the cell.", "largest_moments_μB": ["P 0.47", "S 0.07", "S 0.07", "Pt 0.06", "Pt 0.06", "Pt 0.06"], "Bader_charges_e": ["S -0.70", "P +0.87"], "one_electron_levels_in_the_gap_eV": {"HSE06": ["0.12: up, filled, 74% on S, 19% on Pt, 7% on P", "0.43: up, filled, 50% on S, 28% on P, 22% on Pt", "0.19: down, filled, 72% on S, 19% on Pt, 8% on P", "1.76: down, empty, 38% on S, 35% on P, 27% on Pt"], "r²SCAN+rVV10 with spin–orbit coupling": ["0.08: filled", "0.13: filled", "0.31: filled", "1.10: empty", "1.99: empty"]}, "nearest_atoms": ["S 0.00 -0.86 2.53", "P 0.00 0.86 1.56", "Pt 1.78 1.29 0.19", "Pt -1.78 1.29 0.19", "Pt 0.00 -1.99 0.40", "S -1.66 -0.83 -0.86", "S 1.66 -0.83 -0.86", "S 0.00 2.24 -1.09", "S -1.85 -3.03 1.43", "S 1.85 -3.03 1.43", "S 1.81 3.39 1.29", "S -1.81 3.39 1.29", "S 3.56 0.24 1.38", "S -3.56 0.24 1.38"], "next_states_found": [{"higher_by_eV": {"HSE06": 0.55}, "net_spin_μB": 1, "structure": "One S lies 1.14 Å outwards and 0.83 Å sideways from a site of S, with 1 P at 1.98 Å and 1 Pt at 2.48 Å. From it, that site's other neighbours are 2 Pt at 3.57 and 3.66 Å. One P lies 0.80 Å sideways from a site of S, with 2 S at 1.98 and 2.16 Å and 2 Pt at 2.24 and 2.28 Å. Of the host's atoms, these have drawn apart: Pt–S from 2.38 to 3.30 Å. The sheet bends by 0.2 Å across the cell."}]}, {"charge": -1, "method": "HSE06", "net_spin_μB": 0, "structure": "One S lies 0.98 Å outwards and 1.03 Å sideways from a site of S, with 1 P at 2.01 Å and 1 Pt at 2.33 Å. From it, that site's other neighbours are 2 Pt at 3.52 Å. One P lies 0.37 Å outwards and 0.87 Å sideways from a site of S, with 1 S at 2.01 Å and 2 Pt at 2.35 Å. The sheet bends by 0.2 Å across the cell.", "Bader_charges_e": ["S -0.69", "P +0.72"], "one_electron_levels_in_the_gap_eV": {"HSE06": ["0.08: filled, 78% on S, 21% on Pt", "0.56: filled, 69% on S, 22% on Pt, 9% on P", "0.67: filled, 48% on S, 29% on P, 23% on Pt"], "r²SCAN+rVV10 with spin–orbit coupling": ["0.09 (×2): filled", "0.46 (×2): filled", "0.57 (×2): filled"]}, "charge_correction_eV": 0.81, "nearest_atoms": ["S 0.00 -0.95 2.41", "P 0.00 0.95 1.76", "Pt 1.76 1.17 0.21", "Pt -1.76 1.17 0.21", "Pt 0.00 -2.14 0.40", "S 1.64 -0.94 -0.82", "S -1.64 -0.94 -0.82", "S -1.81 3.28 1.28", "S 1.82 3.28 1.28", "S 0.00 2.11 -1.05", "S -1.85 -3.17 1.42", "S 1.85 -3.17 1.42", "S -3.55 0.12 1.39", "S 3.55 0.12 1.39", "Pt 0.00 4.20 0.04"]}], "lowest_neutral_shapes_of_the_search": [{"method": "r²SCAN+rVV10, roughly, in the small cell", "above_the_lowest_eV": 0.0, "net_spin_μB": 1, "structure": "One S lies 1.12 Å outwards and 1.06 Å sideways from a site of S, with 1 P at 1.97 Å and 1 Pt at 2.43 Å. From it, that site's other neighbours are 2 Pt at 3.66 Å. One P lies 0.17 Å outwards and 0.65 Å sideways from a site of S, with 1 S at 1.97 Å and 2 Pt at 2.29 Å."}, {"method": "r²SCAN+rVV10, roughly, in the small cell", "above_the_lowest_eV": 0.23, "net_spin_μB": 1, "structure": "One S lies 0.99 Å outwards and 1.01 Å sideways from a site of S, with 1 P at 2.00 Å and 1 Pt at 2.36 Å. From it, that site's other neighbours are 2 Pt at 3.50 and 3.53 Å. One P lies 0.44 Å outwards and 0.89 Å sideways from a site of S, with 1 S at 2.00 Å and 2 Pt at 2.35 and 2.44 Å."}, {"method": "r²SCAN+rVV10, roughly, in the small cell", "above_the_lowest_eV": 0.36, "net_spin_μB": 1, "structure": "One P lies 1.00 Å beyond the sheet's outer plane of atoms, bridging two atoms, with 1 S at 2.05 Å and 1 Pt at 2.30 Å. Of the host's atoms, these have drawn apart: Pt–S from 2.39 to 3.31 Å."}, {"method": "r²SCAN+rVV10, roughly, in the small cell", "above_the_lowest_eV": 0.97, "net_spin_μB": 1, "structure": "One P lies 1.99 Å beyond the sheet's outer plane of atoms, in line with a site of S along the normal, with 1 S at 1.99 Å."}], "the_same_neutral_atoms_as_another_defect": {"lower_by_eV": {"HSE06": 0.71, "r²SCAN+rVV10": 0.77}, "method": "HSE06", "net_spin_μB": 1, "structure": "One S lies 1.87 Å outwards and 0.08 Å sideways from a site of S, with 1 P at 1.94 Å. From it, that site's other neighbours are 3 Pt at 3.65 and 3.73 (×2) Å. One P lies 0.06 Å inwards and 0.08 Å sideways from a site of S, with 1 S at 1.94 Å and 3 Pt at 2.32 (×2) and 2.42 Å."}, "run_times": ["r²SCAN+rVV10 single point in our DFT code (36 atoms): 13 s on 4 vCPUs (AMD EPYC).", "r²SCAN+rVV10 rough relaxations of the search, up to eight in turn, in our DFT code, 22 runs (37 atoms): 29 to 1,286 s each on 4 vCPUs (AMD EPYC 9755).", "relaxations with a learned potential, and not DFT (37 atoms): 5 s on one shared H100.", "r²SCAN+rVV10 single point in our DFT code, 6 runs (75 to 76 atoms): 23 to 109 s each on 16 vCPUs (AMD EPYC, AMD EPYC 9755, Intel Xeon 6975P-C).", "r²SCAN+rVV10 relaxation in our DFT code, 16 runs (76 atoms): 83 to 486 s each on 16 vCPUs (AMD EPYC 9755).", "HSE06 single point in our DFT code (75 atoms): 12 s on one H200.", "HSE06 relaxation in our DFT code, 14 runs (76 atoms): 11 to 18 s each on one H100.", "r²SCAN+rVV10 search for a lower electronic state in our DFT code, 6 runs (76 atoms): 166 to 324 s each on 16 vCPUs (AMD EPYC 9755, Intel Xeon 6975P-C).", "HSE06 search for a lower electronic state in our DFT code, 6 runs (76 atoms): 20 to 30 s each on one H100.", "screened hybrid single point in our DFT code (75 atoms): 20 s on one H200.", "screened hybrid single point with a search for a lower electronic state in our DFT code, 4 runs (76 atoms): 30 to 58 s each on one H100.", "rev-vdW-DF2 single point in our DFT code (75 atoms): 12 s on 16 vCPUs (AMD EPYC).", "rev-vdW-DF2 relaxation with a search for a lower electronic state in our DFT code, 4 runs (76 atoms): 75 to 161 s each on 16 vCPUs (AMD EPYC 9755).", "r²SCAN+rVV10 spin–orbit single point in our DFT code (75 atoms): 12 s on one H200.", "r²SCAN+rVV10 spin–orbit single point with a search for a lower electronic state in our DFT code, 4 runs (76 atoms): 14 to 32 s each on one H100."]}